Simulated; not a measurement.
{"material": "amorphous SiO₂/largely crystalline HfO₂ with an oxide layer of 75% Nb and 25% Al", "family": "dipole layers between amorphous silica and largely crystalline hafnia", "design": {"dopant": "Nb", "codopant": "Al", "share": 25}, "added_cations_1e14_per_cm2": {"Al": 1.81, "Nb": 5.44}, "method": "Learned potentials made this structure. NEP89 quenched the two films, and PET-MAD relaxed them, and then, with every mass set to 25 u, melted the middle of the stack at 5000 K, held it at 3200 K for 4.5 ps, cooled it to 1400 K in 9 ps and then to 100 K, and relaxed it. r²SCAN at 500 eV (PAW, Γ point, dipole correction) then relaxed it for up to 12 steps, towards 0.12 eV/Å. Atoms tagged 0 stayed where the potentials put them, and those tagged 2 moved as one body. The undoped stacks' and crystalline oxides' values were calculated beforehand in the DFT code, with the same PAW files. A threshold shift is the vacuum step of a blank, which is the same stack with a layer of HfO₂, less this stack's.", "check_against_measurements": "This method missed its check: for six elements, differences between mean shifts were 0.32 V off, where 0.25 was allowed and predicting no change gives 0.44. That supports a large change's direction, and not its size. The other quantities are unchecked. Measured with Al alone, in other stacks: +40 mV for each 10¹⁴/cm² (Suarez-Segovia et al., IEEE Electron Device Letters), and +0.12 V for 0.56 nm of its oxide (Zheng et al., IEEE Transactions on Electron Devices, 2022). No measured shift was compared for Nb.", "limits": "There is no silicon channel, gate metal or fixed charge, and the layer was put at the interface by hand. The potentials have no explicit long-range electrostatics. PET-MAD's energies favour large dipoles more than r²SCAN's do, so it probably exaggerates differences between layers. The slab's free faces can set its gap. The melt's height is fixed by an assumed volume for each oxide, which the added thickness mostly repeats.", "note": "This is one small glass. Its step scatters from glass to glass by 0.6 to 1.2 V, depending on the layer, so only the mean of many is a prediction. A state's shares are as the DFT code divides it among the atoms, and another division would give other shares.", "zero_of_the_shifts": "The blank only adds HfO₂ to HfO₂, which should shift nothing, yet its vacuum step lies 0.26 ± 0.05 V from that of the stack with no layer, for an unknown cause. So the zero of these shifts is unsure by about that much, and those from the blank were mostly more negative than the measured ones. This layer's mean shift is negative from the blank and positive from the stack with no layer, so the calculation doesn't show which way it moves a threshold.", "threshold_shift_of_all_cells_V": {"mean": -0.023, "standard_error": 0.067, "cells": 127, "mean_from_the_stack_with_no_layer": 0.238}, "r2SCAN": {"vacuum_step_hafnia_less_silica_eV": -2.95, "slab_gap_eV": 2.338, "highest_filled_state_shares": {"Si": 0.05, "O": 0.95, "Hf": 0.0, "Nb": 0.0, "Al": 0.0}, "lowest_empty_state_shares": {"Si": 0.0, "O": 0.34, "Hf": 0.07, "Nb": 0.59, "Al": 0.0}, "threshold_shift_V": 1.344, "largest_force_left_eV_per_angstrom": 0.043, "dopants": {"Al": {"effective_coordination_number": 3.91, "oxygen_bond_angstrom": 1.777, "share_of_its_oxygens_on_Si": 0.29, "share_of_its_oxygens_on_Hf": 0.57}, "Nb": {"effective_coordination_number": 4.7, "oxygen_bond_angstrom": 1.912, "share_of_its_oxygens_on_Si": 0.22, "share_of_its_oxygens_on_Hf": 0.67}}, "Si_O_Si_bridges": 45, "oxygens_on_one_Si": 7, "O_O_bonds": 0}, "structure_from_the_learned_potentials": {"cell_angstrom": [10.5, 10.5, 30.0], "elements": "Si Si O O Si O O Si O Si Si Si O O O O Si Si O O O O Si O O O O O Si O Si O O O O O Si O Si O Si O O O O O O O O O Si O Si Si Si Si O Si O O O O O Si Si O O O O O O Si O Hf O Hf O O O O O O O O O Hf O Hf Hf O O O O O O Hf Hf O Hf Hf O O O O O O Hf Hf O Hf Hf Hf O O Hf O Hf O O Hf O Hf O O Hf Hf O Hf O O O O O O Hf O O O O Hf O Hf O O O O Nb O Nb O O O O O Nb Al O Nb O Al O O O O O O O Nb O Nb", "tags": "01100001000110100010110101011010010101101011100000010111000111101101010122212111112121121221121211112112222111212221222222221211222111221122111111111111111111111111111111", "positions_angstrom": [[4.136, 7.156, 6.638], [7.708, 10.068, 12.423], [7.711, 3.164, 11.344], [8.192, 3.64, 8.956], [0.783, 10.255, 6.29], [3.46, 0.611, 9.322], [5.888, 6.121, 8.856], [4.001, 6.389, 11.913], [10.328, 5.417, 8.234], [1.398, 2.364, 6.783], [1.23, 7.497, 6.209], [6.594, 6.367, 13.646], [8.381, 8.825, 11.659], [1.045, 3.868, 6.359], [2.702, 2.825, 10.4], [9.166, 0.664, 9.155], [3.33, 0.616, 7.714], [4.938, 7.411, 9.253], [5.067, 6.462, 13.116], [4.761, 0.127, 7.175], [4.215, 2.536, 13.713], [0.628, 4.838, 14.827], [5.347, 4.935, 7.834], [3.043, 0.772, 12.05], [4.253, 4.158, 8.743], [6.767, 9.71, 13.694], [7.31, 9.97, 7.391], [1.311, 6.329, 10.185], [8.936, 7.167, 11.401], [4.71, 5.647, 6.518], [8.793, 3.929, 10.414], [0.608, 2.029, 8.164], [0.932, 1.259, 5.654], [1.03, 0.773, 10.403], [3.703, 7.352, 8.196], [4.037, 4.91, 11.285], [5.804, 9.42, 7.459], [5.236, 2.653, 10.872], [0.387, 3.834, 13.526], [8.168, 1.87, 7.009], [10.426, 1.611, 9.572], [9.794, 10.191, 6.886], [8.794, 0.711, 13.034], [6.791, 0.572, 11.452], [2.518, 6.727, 12.455], [0.265, 6.257, 5.765], [1.03, 7.616, 7.838], [5.348, 8.243, 6.391], [2.071, 10.156, 7.308], [5.714, 8.797, 8.962], [7.937, 3.423, 7.382], [10.091, 2.929, 10.45], [8.584, 0.428, 7.633], [2.587, 1.201, 10.568], [4.074, 3.656, 10.289], [1.102, 6.235, 11.797], [6.418, 3.913, 7.206], [10.377, 4.962, 6.672], [2.784, 7.264, 5.781], [4.461, 7.436, 10.776], [10.344, 7.119, 12.294], [8.98, 5.439, 10.86], [8.289, 1.96, 15.403], [0.256, 6.779, 9.003], [6.532, 2.15, 11.669], [7.691, 6.639, 12.539], [2.973, 2.084, 7.085], [9.541, 7.545, 9.798], [0.846, 8.879, 5.438], [0.899, 4.682, 12.28], [8.918, 4.305, 6.427], [8.384, 2.083, 13.777], [3.58, 0.275, 24.498], [10.2, 7.273, 23.034], [6.066, 2.023, 22.734], [8.698, 5.274, 20.29], [6.064, 5.522, 22.741], [4.409, 7.314, 20.806], [4.833, 2.074, 18.742], [1.87, 4.773, 17.486], [10.123, 5.377, 18.784], [7.775, 2.255, 18.415], [0.815, 9.021, 22.742], [7.097, 9.329, 16.79], [0.813, 5.524, 22.747], [6.969, 5.786, 16.562], [7.476, 3.638, 20.548], [2.287, 2.024, 24.126], [3.913, 1.005, 17.187], [8.829, 3.772, 24.503], [8.79, 2.028, 22.538], [6.705, 4.945, 14.539], [2.279, 1.927, 18.479], [3.542, 2.03, 22.542], [4.841, 3.747, 20.857], [10.2, 3.773, 23.031], [3.528, 1.977, 20.349], [10.048, 3.801, 20.796], [0.927, 3.611, 19.051], [8.668, 1.899, 20.417], [6.065, 9.022, 22.739], [4.698, 0.323, 20.991], [7.505, 0.319, 20.267], [3.541, 9.021, 22.545], [3.578, 3.772, 24.5], [8.787, 5.522, 22.546], [2.286, 5.522, 24.131], [3.569, 9.23, 20.473], [1.906, 8.651, 19.365], [8.645, 9.249, 20.468], [2.286, 9.021, 24.129], [1.036, 0.098, 18.694], [8.829, 0.276, 24.492], [8.827, 7.273, 24.504], [7.535, 9.021, 24.127], [7.382, 5.426, 18.703], [10.203, 0.273, 23.025], [6.388, 3.772, 24.552], [3.537, 5.522, 22.544], [7.537, 2.024, 24.123], [3.577, 7.272, 24.499], [4.953, 0.274, 23.028], [6.39, 0.275, 24.552], [1.137, 3.771, 24.558], [3.575, 5.432, 20.458], [7.535, 5.522, 24.129], [2.874, 1.778, 15.735], [6.118, 3.688, 18.965], [1.14, 0.274, 24.552], [1.137, 7.275, 24.562], [6.387, 7.273, 24.555], [7.135, 8.191, 19.504], [1.842, 6.208, 19.871], [2.244, 0.342, 20.4], [4.949, 3.772, 23.027], [8.789, 9.019, 22.544], [2.317, 3.675, 20.458], [0.552, 7.148, 17.243], [0.815, 2.025, 22.739], [4.95, 7.271, 23.028], [6.254, 4.0, 16.885], [3.572, 5.727, 16.907], [10.197, 3.482, 17.032], [2.348, 10.075, 17.222], [2.361, 10.004, 14.431], [4.431, 5.037, 18.682], [0.517, 7.343, 19.118], [4.652, 9.609, 15.934], [6.031, 8.629, 18.109], [5.439, 6.992, 17.348], [6.755, 2.37, 13.389], [10.145, 0.462, 17.057], [2.924, 7.352, 16.086], [5.452, 1.771, 16.017], [5.418, 3.241, 14.933], [6.227, 9.119, 15.194], [9.33, 3.371, 13.52], [2.643, 1.274, 13.908], [6.61, 7.343, 15.003], [2.931, 9.068, 15.83], [1.168, 2.412, 13.649], [9.688, 7.182, 20.715], [9.97, 0.262, 20.969], [4.139, 4.578, 15.468], [10.266, 1.902, 19.072], [4.59, 9.666, 18.683], [9.989, 9.072, 18.951], [9.112, 1.932, 17.101], [8.89, 5.888, 16.237], [0.127, 5.381, 16.543]]}, "structure_after_r2SCAN": {"cell_angstrom": [10.5, 10.5, 30.0], "elements": "Si Si O O Si O O Si O Si Si Si O O O O Si Si O O O O Si O O O O O Si O Si O O O O O Si O Si O Si O O O O O O O O O Si O Si Si Si Si O Si O O O O O Si Si O O O O O O Si O Hf O Hf O O O O O O O O O Hf O Hf Hf O O O O O O Hf Hf O Hf Hf O O O O O O Hf Hf O Hf Hf Hf O O Hf O Hf O O Hf O Hf O O Hf Hf O Hf O O O O O O Hf O O O O Hf O Hf O O O O Nb O Nb O O O O O Nb Al O Nb O Al O O O O O O O Nb O Nb", "tags": "01100001000110100010110101011010010101101011100000010111000111101101010122212111112121121221121211112112222111212221222222221211222111221122111111111111111111111111111111", "positions_angstrom": [[4.136, 7.156, 6.638], [7.823, 10.02, 12.348], [7.779, 3.132, 11.328], [8.192, 3.64, 8.956], [0.783, 10.255, 6.29], [3.46, 0.611, 9.322], [5.888, 6.121, 8.856], [4.053, 6.348, 11.916], [10.328, 5.417, 8.234], [1.398, 2.364, 6.783], [1.23, 7.497, 6.209], [6.662, 6.273, 13.549], [8.468, 8.76, 11.63], [1.045, 3.868, 6.359], [2.759, 2.801, 10.469], [9.166, 0.664, 9.155], [3.33, 0.616, 7.714], [4.938, 7.411, 9.253], [5.109, 6.462, 13.136], [4.761, 0.127, 7.175], [4.357, 2.313, 13.617], [0.891, 4.636, 14.711], [5.347, 4.935, 7.834], [3.126, 0.636, 11.982], [4.253, 4.158, 8.743], [6.947, 9.685, 13.67], [7.31, 9.97, 7.391], [1.344, 6.343, 10.158], [8.986, 7.109, 11.362], [4.71, 5.647, 6.518], [8.85, 3.903, 10.384], [0.608, 2.029, 8.164], [0.932, 1.259, 5.654], [1.046, 0.757, 10.411], [3.703, 7.352, 8.196], [4.15, 4.856, 11.319], [5.804, 9.42, 7.459], [5.316, 2.603, 10.812], [0.56, 3.693, 13.383], [8.168, 1.87, 7.009], [10.445, 1.582, 9.562], [9.794, 10.191, 6.886], [8.952, 0.656, 12.874], [6.871, 0.508, 11.392], [2.563, 6.66, 12.452], [0.265, 6.257, 5.765], [1.03, 7.616, 7.838], [5.348, 8.243, 6.391], [2.071, 10.156, 7.308], [5.714, 8.797, 8.962], [7.937, 3.423, 7.382], [10.134, 2.903, 10.44], [8.584, 0.428, 7.633], [2.602, 1.178, 10.558], [4.132, 3.625, 10.286], [1.156, 6.188, 11.76], [6.418, 3.913, 7.206], [10.377, 4.962, 6.672], [2.784, 7.264, 5.781], [4.478, 7.409, 10.783], [10.384, 7.036, 12.285], [9.069, 5.393, 10.841], [8.519, 1.796, 15.274], [0.256, 6.779, 9.003], [6.616, 2.088, 11.59], [7.683, 6.582, 12.393], [2.973, 2.084, 7.085], [9.54, 7.52, 9.784], [0.846, 8.879, 5.438], [1.011, 4.604, 12.167], [8.918, 4.305, 6.427], [8.548, 2.002, 13.652], [3.796, -0.019, 24.343], [10.416, 6.978, 22.88], [6.282, 1.729, 22.58], [8.913, 4.988, 20.124], [6.28, 5.228, 22.587], [4.641, 7.025, 20.665], [5.055, 1.805, 18.583], [2.098, 4.522, 17.374], [10.347, 5.103, 18.64], [8.008, 2.009, 18.252], [1.031, 8.727, 22.587], [7.296, 9.15, 16.732], [1.029, 5.23, 22.593], [7.181, 5.553, 16.384], [7.699, 3.354, 20.395], [2.503, 1.73, 23.972], [4.123, 0.757, 17.011], [9.045, 3.478, 24.348], [9.006, 1.734, 22.384], [6.801, 4.82, 14.386], [2.49, 1.66, 18.361], [3.759, 1.736, 22.388], [5.071, 3.46, 20.708], [10.416, 3.479, 22.877], [3.756, 1.694, 20.189], [10.267, 3.513, 20.643], [1.168, 3.322, 18.903], [8.884, 1.616, 20.248], [6.281, 8.728, 22.584], [4.916, 0.036, 20.842], [7.746, 0.021, 20.051], [3.757, 8.727, 22.391], [3.794, 3.478, 24.346], [9.003, 5.228, 22.391], [2.502, 5.228, 23.976], [3.776, 8.943, 20.322], [2.112, 8.377, 19.23], [8.879, 8.956, 20.313], [2.502, 8.727, 23.975], [1.248, -0.185, 18.545], [9.045, -0.019, 24.338], [9.043, 6.979, 24.35], [7.751, 8.727, 23.972], [7.612, 5.141, 18.544], [10.419, -0.021, 22.871], [6.604, 3.477, 24.397], [3.754, 5.228, 22.39], [7.753, 1.73, 23.968], [3.794, 6.978, 24.345], [5.169, -0.021, 22.873], [6.606, -0.019, 24.398], [1.354, 3.477, 24.404], [3.807, 5.146, 20.305], [7.751, 5.227, 23.975], [3.031, 1.612, 15.659], [6.344, 3.42, 18.793], [1.356, -0.02, 24.398], [1.353, 6.981, 24.407], [6.603, 6.979, 24.4], [7.39, 7.852, 19.402], [2.077, 5.933, 19.734], [2.471, 0.064, 20.251], [5.165, 3.478, 22.872], [9.005, 8.725, 22.389], [2.55, 3.4, 20.315], [0.77, 6.884, 17.11], [1.031, 1.73, 22.584], [5.166, 6.976, 22.874], [6.45, 3.769, 16.712], [3.779, 5.505, 16.78], [10.47, 3.198, 16.89], [2.561, 9.814, 17.091], [2.532, 9.818, 14.334], [4.666, 4.777, 18.538], [0.738, 7.054, 18.982], [4.84, 9.416, 15.823], [6.273, 8.362, 18.029], [5.677, 6.752, 17.232], [6.904, 2.266, 13.326], [10.369, 0.181, 16.896], [3.148, 7.128, 15.962], [5.649, 1.531, 15.87], [5.573, 3.028, 14.816], [6.442, 8.978, 15.122], [9.485, 3.297, 13.432], [2.77, 1.095, 13.818], [6.84, 7.209, 14.916], [3.135, 8.835, 15.681], [1.31, 2.259, 13.514], [9.927, 6.894, 20.581], [10.191, -0.024, 20.819], [4.298, 4.37, 15.334], [10.478, 1.617, 18.92], [4.796, 9.35, 18.569], [10.205, 8.78, 18.796], [9.358, 1.666, 16.951], [9.108, 5.564, 16.102], [0.359, 5.115, 16.419]]}, "run_times": ["melt and quench of 2 cells with the learned potential PET-MAD, 64 runs (170 atoms): 2,141 to 6,332 s each on 4 vCPUs (AMD EPYC, Intel Xeon).", "r²SCAN relaxation, 128 runs (170 atoms): 119 to 1,205 s each on 16 vCPUs (AMD EPYC, Intel Xeon).", "HSE06 single point, 4 runs (170 atoms): 407 to 812 s each on 16 vCPUs (AMD EPYC)."]}